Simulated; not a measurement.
{"formula": "Cu2HgGeSeS3", "space_group": "Cm", "property": "point defect", "of": {"defect": "Cu vacancy"}, "method": {"name": "HSE06 supercell at one k-point, with the atoms held where r²SCAN left them after a search in PBEsol, and corrected for its size", "program": "VASP 6.6.1, with our DFT code for the band gap and the permittivities, and pydefect 0.10.1 for the correction"}, "notes": ["A shallow level's depth isn't the hybrid's own, since the model takes its mass and permittivity from the study in r²SCAN.", "The remaining notes are on the crystal's structure and ground state.", "r²SCAN puts Cu's and Ag's filled d levels too high, so such a compound's gap is typically 0.6 to 1.1 eV too narrow, and can close."], "caution": "Some of these results are doubtful; see the notes after them.", "structure": {"cell": {"a": 7.894, "b": 7.877, "c": 6.596, "beta": 126.21}, "sites": [["Cu", "4b", 0, 0.2351, 0], ["Hg", "2a", 0.4911, 0, 0.4839], ["Ge", "2a", 0.9815, 0, 0.4806], ["Se", "2a", 0.3548, 0, 0.7649], ["S", "2a", 0.8938, 0, 0.7505], ["S", "4b", 0.3546, 0.2751, 0.2156]], "relaxed_in": "r²SCAN", "starting_structure": "a calculated one from the Open Quantum Materials Database"}, "values": {"host_band_gap_eV": 0.94, "stable_charges": [0, -1], "transition_levels": [{"charges": "0/-1", "above_valence_band_eV": 0.04, "below_conduction_band_eV": 0.9, "kind": "shallow acceptor"}]}, "ground_state": {"method": "r²SCAN", "program": "our DFT code", "energy_above_hull_meV_per_atom": 24, "magnetic_order": "none"}, "notes_on_the_results": {"notes": ["Charges from +1 to −1 were calculated, in a supercell of 48 atoms whose images lie 10.3 Å apart. There, at one mean-value k-point, away from Γ, VASP relaxed six defect structures with PBEsol, and then, with r²SCAN, the best at each charge that the defect held. A relaxation stops, often at its first step in the second functional, once it is predicted to gain under 4 meV more in the first or 8 meV in the second, and that gain is counted. One that runs out of steps may have up to 50 meV left. The size correction (after Kumagai and Oba) uses a static permittivity of 12.9 to 16.3 by axis, from our DFT code's perturbation theory with r²SCAN. That functional gives this crystal a direct gap of only 0.24 eV, so the permittivity is a rough one, from a coarse k-mesh that avoids the points of high symmetry.", "VASP then ran HSE06 on two of the defect's structures and on the perfect cell, with the atoms held. Those are the states that were stable in r²SCAN or might become so, and the hybrid hasn't tested any other charge. The valence-band top is the perfect cell's highest level, moved by r²SCAN's step from its k-point to the true top, and the gap of 0.9 eV is HSE06's by our DFT code. These values leave out spin–orbit coupling, which hardly changes the ground state's gap.", "As the Fermi level rises through the gap, the defect's charge goes from 0 to −1. (0/−1) is shallow: no deeper state of its hole was found, and a hydrogen-like model with a calculated band mass of 0.68 free-electron masses binds it by roughly 0.043 eV. No positive state was found to be stable in the gap.", "Counting from the valence-band top, the study from r²SCAN's energies, in the same gap, has (0/−1) shallow, about 0.043 eV from the valence-band top by a hydrogen-like model.", "At a charge of −1, its 3 nearest S (at first 2.29 Å away) move about 0.05 Å inwards, and its nearest Se (at first 2.44 Å away) moves about 0.15 Å inwards.", "In HSE06 some of the charge is in a band at a charge of 0, so that state is left out.", "These further numbers aren't settled. A state at a charge of 0 isn't counted, since some of the charge is in a band. If it is counted, then by HSE06's own states, at 0 and −1, (0/−1) lies 0.05 eV above the valence-band top. The energy of so spread a hole depends on the cell. At its one k-point, the perfect crystal's highest filled level lies 0.17 eV below the valence-band top, and the hole gains up to 0.13 eV by exchange with itself."], "on_the_method": {"known_error": "This sort of defect wasn't checked systematically, but donors' levels deeper than 0.1 eV were 0.3 eV from measured ones on average, and anion vacancies' 0.5 eV."}}, "run_times": {"this_property": ["Our DFT code, r²SCAN single point (8 atoms, 60 k-points): 10 s on 4 vCPUs (AMD EPYC).", "Our DFT code, HSE06 single point with band energies, 2 runs (8 atoms, 100 k-points): 84 s (bands at 3 k-points) and 1.8 min (bands at 5 k-points) on 16 vCPUs (AMD EPYC).", "Our DFT code, HSE06 single point (8 atoms, 100 k-points): 56 s on 16 vCPUs (AMD EPYC).", "Our DFT code, r²SCAN single point with band energies (8 atoms, 128 k-points, bands at 4 k-points): 15 s on 4 vCPUs (AMD EPYC).", "Our DFT code, r²SCAN DFPT permittivity and Born charges with their ground state (8 atoms, 60 k-points): 2.8 min on 16 vCPUs (AMD EPYC).", "Our DFT code, r²SCAN DFPT Γ-point phonons with their ground state (8 atoms, 60 k-points): 13 min on 16 vCPUs (AMD EPYC).", "pydefect, finite-size charge corrections, 6 runs: 2 to 3 s each on 4 vCPUs (AMD EPYC), summing to 16 s.", "Its runs, timed or not, include those on the perfect crystal, and the semilocal search for the defect's structures."]}}